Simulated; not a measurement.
{"formula": "RbKPb2F6", "space_group": "Amm2", "property": "spin–orbit splittings at the band edges", "method": {"name": "r²SCAN with spin–orbit coupling", "program": "dft", "known_error": "In our tests on 11 semiconductors with no atom heavier than tellurium, r²SCAN's split-off energies were typically 5% under the measured ones (in Carrier and Wei, arXiv:cond-mat/0403409), while its gaps are usually too narrow, and its spin splittings have had only one test against measurement (Sakano et al., arXiv:1205.3005)."}, "notes": ["The bands, and so the gap, were made self-consistent with spin–orbit coupling, with no atom moved.", "Coordinates of k are in the reciprocal axes of the conventional cell.", "The remaining notes are on the crystal's structure and ground state.", "Without spin–orbit coupling, the gap in r²SCAN of a halide of Tl or Pb is typically about 10% too narrow.", "With spin–orbit coupling a gap in r²SCAN is usually too narrow, so it needn't be nearer the real one than the gap without."], "structure": {"cell": {"a": 4.691, "b": 9.014, "c": 9.774}, "sites": [["Rb", "2a", 0, 0, 0], ["K", "2a", 0, 0, 0.4143], ["Pb", "4e", 0.5, 0.2367, 0.7188], ["F", "2b", 0.5, 0, 0.1778], ["F", "2b", 0.5, 0, 0.84], ["F", "4d", 0, 0.2182, 0.237], ["F", "4e", 0.5, 0.1812, 0.4355]], "relaxed_in": "r²SCAN", "starting_structure": "a calculated one, made by putting other elements into a structure from the Materials Project or the Crystallography Open Database and relaxing it with the learned potential PET-OMat"}, "values": {"r²SCAN_gap_without_the_coupling_eV": 3.89, "r²SCAN_gap_with_the_coupling_eV": 3.67, "valence_top_at": "near k = (0.48, 0, 0)", "conduction_bottom_at": "near k = (0.5, 0.21, 0)", "valence_spin_splitting_meV": 18, "valence_spin_splitting_coefficient_α_eV_Å": 0.33, "conduction_spin_splitting_meV": 210, "conduction_spin_splitting_coefficient_α_eV_Å": 1.2}, "ground_state": {"method": "r²SCAN", "program": "dft", "energy_above_hull_meV_per_atom": 35, "magnetic_order": "none"}, "notes_on_the_results": {"notes": ["Without the coupling, neither edge is a threefold level that lies clear of the other bands, so no split-off energy is given.", "Spins at the valence edge: the band's two branches lie 18 meV apart. The edge lies 0.028 Å⁻¹ from the zone-boundary point k = (0.5, 0, 0), where time reversal makes them meet, and 5.3 meV higher than the band there. Near that point they part by 2αk, with a linear coefficient α of 0.33 eV Å across [0 0 1] and next to nothing along it. The spins circle round the point at right angles to k, in Rashba's pattern. Their component along any one axis makes up at most 54% of their squared length, with each direction of k weighted by its splitting squared. Rashba's pattern makes up 100% of the spins' squared length, with the same weights.", "Spins at the conduction edge: the band's two branches lie 207 meV apart. The edge lies 0.145 Å⁻¹ from the zone-boundary point k = (0.5, 0, 0), where time reversal makes them meet, and 71 meV lower than the band there. Near that point they part by 2αk, with a linear coefficient α of 1.17 eV Å along [1 0 0], 1.02 along [0 1 0], and next to nothing at right angles to both. The two branches carry next to no spin. What they have is about 5% of a full spin, and its share on one axis, 100%, doesn't count."]}, "run_times": {"this_property": ["r²SCAN+SOC single point with band energies (10 atoms, 48 k-points, with a search for the band edges over many further k-points): 14 s on 16 vCPUs (AMD EPYC)."]}}